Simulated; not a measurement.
{"formula": "RbBe2NpCl8", "space_group": "R-3", "property": "band gap", "method": {"name": "HSE06, without phonons or spin–orbit coupling", "program": "dft", "known_error": "We have no test on such magnets, and in our tests on four magnetic dioxides of actinides HSE06 missed the measured gap by 0.3 eV on average."}, "notes": ["Spin–orbit coupling, which is left out, splits a partly filled f shell, and may change this gap markedly.", "Coordinates of k are in the reciprocal axes of the conventional cell.", "The remaining notes are on the crystal's structure and ground state.", "A partly filled 5f shell has several states in r²SCAN, and a calculation can end in one that is up to 0.1 eV per atom above the lowest, with another gap and another ranking of the magnetic orders.", "The ground state's moments on neptunium are the spins alone, without the orbital moments that spin–orbit coupling brings. The real moments on neptunium, and their order, may be quite different, or they may vanish.", "r²SCAN puts the filled 5f levels of neptunium too high and the empty ones too low, so the real gap may be much wider than r²SCAN's, as it was by 1.5 to 2 eV in our tests of three dioxides.", "r²SCAN+rVV10 can choose the wrong magnetic order, or give one to a crystal that really has none."], "caution": "The crystal's structure or ground state is in some doubt; see the notes after the results.", "structure": {"cell": {"a": 6.158, "c": 27.3}, "sites": [["Rb", "3a", 0, 0, 0], ["Be", "6c", 0, 0, 0.2553], ["Np", "3b", 0, 0, 0.5], ["Cl", "6c", 0, 0, 0.3259], ["Cl", "18f", 0.0184, 0.3209, 0.7727]], "relaxed_in": "r²SCAN+rVV10", "starting_structure": "a calculated one from the Alexandria database"}, "values": {"band_gap_eV": 3.89, "gap_type": "direct", "valence_top_at": "zone-boundary point k = (0, 0.5, 1)", "conduction_bottom_at": "zone-boundary point k = (0, 0.5, 1)", "least_direct_gap_eV": 3.89, "band_gap_with_spin_orbit_eV": null}, "ground_state": {"method": "r²SCAN+rVV10", "program": "dft", "energy_above_hull_meV_per_atom": 57, "band_gap_eV": 1.94, "band_gap_with_spin_orbit_eV": 1.89, "magnetic_order": "ferromagnetic", "kind_of_order_is_decided_in_this_method": false}, "notes_on_the_results": {"notes": ["Both edges belong to the majority spin.", "The valence bands are as high at Γ, to within 0.01 eV.", "HSE06 with spin–orbit coupling isn't set up here for magnets. The change that the coupling makes in r²SCAN+rVV10 would leave a gap of 3.84 eV, but what it does to this partly filled shell there needn't hold in HSE06.", "The remaining notes are on the crystal's structure and ground state.", "The crystal's relaxation moved far from the starting structure.", "The magnetic order is undecided, since the lowest states are too close to rank with confidence."]}, "run_times": {"this_property": ["HSE06 single point with band energies, 2 runs (12 atoms, 32 k-points, bands at 1 k-point, spin-polarised): 1.8 to 2.1 min each on 16 vCPUs (Intel Xeon).", "PBEsol+U single point, 2 runs (12 atoms, 16 k-points, spin-polarised): 10 to 19 s each on 4 vCPUs (Intel Xeon).", "PBEsol+U search for the lowest filling of the orbitals (12 atoms, 16 k-points, spin-polarised, light settings): 46 s on 4 vCPUs (Intel Xeon).", "Together these used 67 vCPU-minutes."]}}